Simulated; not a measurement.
{"formula": "Y3GaS6", "space_group": "Cmc2_1", "property": "point defect", "of": {"defect": "Ga on S's site", "site": ["S", "4a", 0, 0.459, 0.7691]}, "method": {"name": "r²SCAN supercell at one k-point, searched from several starting structures in PBEsol, corrected for its size, and set against HSE06's band edges", "program": "VASP 6.6.1, with our DFT code for the band edges and the permittivity, and pydefect 0.10.1 for the correction", "known_error": "This sort of defect wasn't checked systematically, but donors' levels deeper than 0.1 eV were 0.4 eV from measured ones on average, and anion vacancies' 0.6 eV; formation energies were 0.5 eV off for Schottky and Frenkel pairs, nearly all in halides, and a like calculation of neutral oxygen vacancies was 0.8 eV off."}, "notes": ["The remaining notes are on the crystal's structure and ground state.", "The gap in r²SCAN is typically 20 to 30% too narrow, by our tests."], "caution": "Some of these results are doubtful; see the notes after them.", "structure": {"cell": {"a": 10.694, "b": 13.287, "c": 6.451}, "sites": [["Y", "4a", 0, 0.0984, 0], ["Y", "8b", 0.185, 0.4002, 0.0875], ["Ga", "4a", 0, 0.2996, 0.6251], ["S", "4a", 0, 0.2832, 0.2758], ["S", "4a", 0, 0.459, 0.7691], ["S", "8b", 0.1626, 0.03, 0.2928], ["S", "8b", 0.1647, 0.2331, 0.8025]], "relaxed_in": "r²SCAN", "starting_structure": "a calculated one from the Materials Project"}, "values": {"host_band_gap_eV": 3.1, "stable_charges": [3, 2, 1, 0, -1, -2, -3], "further_charges_may_be_stable": true, "transition_levels": [{"charges": "+3/+2", "above_valence_band_eV": 1.38, "below_conduction_band_eV": 1.72}, {"charges": "+2/+1", "above_valence_band_eV": 1.54, "below_conduction_band_eV": 1.55}, {"charges": "+1/0", "above_valence_band_eV": 2.05, "below_conduction_band_eV": 1.05}, {"charges": "0/-1", "above_valence_band_eV": 2.18, "below_conduction_band_eV": 0.91}, {"charges": "-1/-2", "above_valence_band_eV": 2.73, "below_conduction_band_eV": 0.36}, {"charges": "-2/-3", "above_valence_band_eV": 3.09, "below_conduction_band_eV": 0.0}], "formation_energy_with_fermi_level_at_valence_band_top_eV": {"+3": -0.92, "+2": 0.46, "+1": 2.0, "0": 4.05, "-1": 6.23, "-2": 8.96, "-3": 12.06}, "formation_energy_with_fermi_level_in_mid_gap_eV": 3.55, "growth_for_these_energies": {"favours_the_defect": "most", "chemical_potentials_from_elements_at_0_K_eV": {"Ga": -0.45, "S": -1.1}, "in_equilibrium_with": ["solid Y₂S₃ (structure by analogy)", "solid GaS from the Materials Project"]}, "opposite_growth": {"chemical_potentials_from_elements_at_0_K_eV": {"Ga": -2.11, "S": 0.0}, "in_equilibrium_with": ["elemental S", "solid Y₂S₃ (structure by analogy)"], "adds_to_formation_energy_eV": 2.76}, "unpaired_electrons": {"+3": 0, "+2": 1, "+1": 0, "0": 1, "-1": 2, "-2": 1, "-3": 0}, "capture_of_a_carrier": {"charge_before": 2, "captures": "electron", "zero_phonon_line_eV": 1.55, "relaxation_energy_eV": 0.44, "mean_phonon_energy_meV": 25, "huang_rhys_factor": 17.9, "classical_barrier_to_nonradiative_capture_eV": 0.69, "emission_peak_if_radiative_eV": 1.11, "emission_width_at_300_K_eV": 0.37}}, "ground_state": {"method": "r²SCAN", "program": "our DFT code", "energy_above_hull_meV_per_atom": 0, "magnetic_order": "none"}, "notes_on_the_results": {"notes": ["Charges from +3 to −3 were calculated, in a supercell of 60 atoms whose images lie 10.7 Å apart. There, at one mean-value k-point, away from Γ, VASP relaxed 25 defect structures with PBEsol, and then, with r²SCAN, the best at each charge that the defect held. A relaxation stops, often at its first step in the second functional, once it is predicted to gain under 4 meV more in the first or 8 meV in the second, and that gain is counted. One that runs out of steps may have up to 50 meV left. The size correction (after Kumagai and Oba) uses a static permittivity of 12.3 to 13.3 by axis. Of three sites it is on the one that is lowest at a charge of −3, by 0.43 and 1.73 eV in PBEsol. Its other charges were started only there, and on another site its levels may differ. Of the four sites that S has, only three were calculated.", "Aligned by the mean electrostatic potential, HSE06's valence-band top lies 0.39 eV below r²SCAN's, and its conduction-band bottom 0.19 eV above r²SCAN's, whose gap is 2.52 eV with the supercell's settings. Unless it is said below, a deep level stays put while those edges move, so its depth changes by that edge's shift.", "At a charge of −3, it has 1 Ga at 2.39 Å and 4 Y at 2.83 to 2.86 Å, where S had 1 Ga at 2.31 Å and 4 Y at 2.96 Å, and lies 0.4 Å off the site. At a charge of −2, with one unpaired electron and 57% of the atoms' spin on one Ga and two Y, it has 1 Ga at 2.44 Å and 4 Y at 2.88 to 2.94 Å, where S had 1 Ga at 2.31 Å and 4 Y at 2.96 Å, and lies 0.3 Å off the site. At a charge of −1, with two unpaired electrons and 46% of the atoms' spin on one Ga and one Y, it has 1 Ga at 2.40 Å and 4 Y at 2.96 to 3.04 Å, where S had 1 Ga at 2.31 Å and 4 Y at 2.96 Å. At a charge of 0, with one unpaired electron and 70% of the atoms' spin on one Ga and two Y, it has 1 Ga at 2.47 Å, 1 S at 2.53 Å and 4 Y at 2.88 to 3.30 Å, where S had 1 Ga at 2.31 Å and 4 Y at 2.96 Å, and lies 0.4 Å off the site, and one S atom has moved 0.7 Å towards the defect's site. At a charge of +1, it has 1 Ga at 2.43 Å, 1 S at 2.49 Å and 3 Y at 2.93 to 3.37 Å, where S had 1 Ga at 2.31 Å and 4 Y at 2.96 Å (of which 1 Y is now 3.50 Å away), and lies 0.3 Å off the site, and one S atom has moved 1.0 Å towards the defect's site.", "At a charge of +2 the defect can capture an electron from the conduction-band bottom, which frees 1.55 eV. The atoms then move, by 6.5 amu^½ Å in mass-weighted distance, and give 0.44 eV to phonons, so the emission peaks at 1.11 eV. Of that relaxation, 0.13 eV is the correction for the cell's size, mostly for the ions' polarisation beyond it. The motion and its forces are only those within the cell. By the forces that set off that motion, the phonons' mean energy is 25 meV, and so the Huang–Rhys factor is 18. That makes the band 0.25 eV wide at half its height in the cold, and 0.37 eV at 300 K. The two states' parabolas cross 0.69 eV up, which is the classical barrier to capture without light. Any error in HSE06's gap passes into these energies. Stiff modes rule the phonons' mean energy, so the Huang–Rhys factor is a lower bound. In our tests in GaN, this method's emission peaks were 0.15 to 0.9 eV too low.", "That near the conduction-band bottom, and at so high a charge, (−2/−3) may not lie in the gap at all, given the error of the correction for the cell's size.", "A separate search, for the crystal's doping limits, found this defect lower, with a formation energy at the valence-band top of −2.54 eV at a charge of +5, −1.69 eV at +3, −0.05 eV at +2 and 1.65 eV at +1, though perhaps on another site. So a stable charge or a level may be missing or wrong here.", "With the Fermi level less than 0.31 eV above the valence-band top its energy is below zero, so it would form until it had pushed the Fermi level back.", "The level (−2/−3) lies inside r²SCAN's own conduction band, and would leave the gap if it moved with that edge to HSE06's. The charges +2 and 0 are stable by 0.08 eV at most, which is within this method's error, so they may not all be stable. Its structure at a charge of +3 and +2 isn't described here, and may differ by bonds that are broken or made. No charge more positive than +3 was calculated, though it may reach one, so a level may be missing, and the formation energy too high. Each charge's spin was chosen at a k-point that splits degenerate levels, and in PBEsol unless another came close there, so a higher one may be the true one. Only the nearest neighbours are listed, so longer bonds may be left out. HSE06 often makes so wide a gap too narrow, by a few tenths of an eV or, in the widest, by over 2 eV, so levels may lie further from one edge or both than is given, and one just inside the true gap may be missed. The edges' error also passes into the formation energies of charged states, and of those with a shallow or localised carrier."]}, "run_times": {"this_property": ["Our DFT code, r²SCAN single point (20 atoms, 24 k-points): 18 s on 4 vCPUs (AMD EPYC).", "Our DFT code, HSE06 single point with band energies (20 atoms, 36 k-points, bands at 3 k-points): 2.4 min on 32 vCPUs (AMD EPYC).", "Our DFT code, r²SCAN single point with band energies (20 atoms, 54 k-points, bands at 4 k-points): 39 s on 4 vCPUs (AMD EPYC).", "Our DFT code, r²SCAN DFPT Γ-point phonons, permittivity and Born charges with their ground state (20 atoms, 48 k-points, further k-points of its own for the field's response): 91 s on 16 vCPUs (AMD EPYC).", "pydefect, finite-size charge corrections, 31 runs: 2 to 3 s each on 4 vCPUs (AMD EPYC), summing to 69 s.", "Its runs, timed or not, include those on the perfect crystal, and any on an element, but not those behind its hull of competing phases."]}}